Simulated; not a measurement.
{"formula": "Ta2V3Fe", "space_group": "R-3m", "property": "magnetic ground state among collinear orders", "method": {"name": "r²SCAN", "program": "dft", "known_error": "On metals of V to Ni other than oxides and halides in our tests, it told rightly whether a magnet has a net moment or is an antiferromagnet in 82 of 96, made strong magnets' net moments 14% too large on average, and gave moments to 13 of 22 that have no magnetic order. Its competing phases and elements may have used any of our builds. Put on one zero, their energies agreed within 0.13 meV per atom in nine of ten, but about one magnetic run in fifty ended in another state."}, "notes": ["The moments are spins alone, and a site's is that within a sphere whose radius is about 0.4 of its atom's shortest bond.", "The values with spin–orbit coupling rest on a further run, with no atom moved and the spins started along c. All the others leave it out.", "Plain r²SCAN's moments in the antiferromagnetic metals that we tested were about right where the measured ones are large, but 1 to 2 μB too high where those are about 2 μB or less. Plain r²SCAN also gives moments, small or large, to many metals that have no magnetic order."], "caution": "Some of these results are doubtful; see the notes after them.", "values": {"magnetic_order": "antiferromagnetic", "kind_of_order_is_decided_in_this_method": true, "net_moment_μB_per_formula_unit": 0.0, "site_moments_μB": {"Ta": [0.05, -0.05], "Fe": [1.54, -1.54]}, "with_spin_orbit": {"sizes_of_spin_moments_μB": {"Fe": 1.51}}, "without_it_on_the_same_k_points": {"sizes_of_spin_moments_μB": {"Fe": 1.52}}, "list_of_orders": [{"order": "the ground state's order (spins opposed in all of the Fe–Fe pairs at 4.95 Å and none at 4.98 Å)", "energy_meV_per_magnetic_atom": -13.9}, {"order": "parallel spins", "energy_meV_per_magnetic_atom": 0}, {"order": "spins opposed in 2/3 of the Fe–Fe pairs at 4.95 Å and 2/3 at 4.98 Å", "energy_meV_per_magnetic_atom": 15.5}, {"order": "no moments", "energy_meV_per_magnetic_atom": 39}]}, "structure": {"cell": {"a": 4.99, "c": 12.046}, "sites": [["Ta", "6c", 0, 0, 0.3734], ["V", "9d", 0.5, 0, 0.5], ["Fe", "3a", 0, 0, 0]], "relaxed_in": "r²SCAN", "starting_structure": "a calculated one from the Alexandria database"}, "ground_state": {"method": "r²SCAN", "program": "dft", "energy_above_hull_meV_per_atom": 0}, "notes_on_the_results": {"notes": ["By their coarse meshes of k-points, the list's energies can be several meV off.", "Spins are opposed in all of the Fe–Fe pairs at 4.94 Å and in none at 4.99 Å. The spins form alternating (001) layers, 4.0 Å apart.", "This is the lowest state found from 15 collinear starts. The list's distances and energies, per Fe, are from rougher runs with fewer k-points, on the structure relaxed from parallel spins. With the two compared states relaxed and with the full k-points, this state lies 13.2 meV per Fe below parallel spins."]}}